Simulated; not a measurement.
{"formula": "LiFeAlH6", "space_group": "P6_3", "property": "refractive index and optical absorption", "method": {"name": "r²SCAN by independent particles, moved to HSE06's gap, without excitons, local fields, phonons or spin–orbit coupling", "program": "dft"}, "notes": ["The onsets share the error of HSE06's gap. In our tests on eight compounds of Cr, Fe, Co or Ni without moments, HSE06's gap was always wider than the measured one, by 0.5 to 2.3 eV, about as much as it lay above plain r²SCAN's.", "The remaining notes are on the crystal's structure and ground state.", "The gap in r²SCAN is typically 20 to 30% too narrow, by our tests."], "caution": "Some of these results are doubtful; see the notes after them.", "values": {"refractive_index_at_long_wavelengths": 1.97, "electronic_permittivity": 3.9, "refractive_index_at_589_nm": 2.02, "refractive_index_at_589_nm_by_polarisation": {"across c": 2.09, "along c": 1.88}, "birefringence_at_long_wavelengths": 0.183, "birefringence_at_589_nm": 0.207, "abbe_number": 27, "onset_of_direct_absorption_at_1_per_μm_eV": 3.77, "onset_above_band_gap_eV": 0.27, "onset_of_direct_absorption_at_10_per_μm_eV": 4.44, "direct_absorption_at_589_nm_per_μm": 0, "efficiency_of_an_ideal_solar_cell_0.5_μm_thick_by_direct_absorption_percent": 0.6}, "structure": {"cell": {"a": 4.234, "c": 9.007}, "sites": [["Li", "2b", "1/3", "2/3", 0], ["Fe", "2b", "1/3", "2/3", 0.2876], ["Al", "2a", 0, 0, 0.2789], ["H", "6c", 0.0274, 0.6406, 0.181], ["H", "6c", 0.0643, 0.3676, 0.399]], "relaxed_in": "r²SCAN", "starting_structure": "a calculated one from the Open Quantum Materials Database"}, "ground_state": {"method": "r²SCAN", "program": "dft", "energy_above_hull_meV_per_atom": 0, "magnetic_order": "none"}, "notes_on_the_results": {"notes": ["The shift to HSE06's gap, of 1.73 eV, is probably set by d or f levels. It would then be false for the other transitions, and this spectrum far from the real one.", "Every transition is moved up by 1.73 eV, which makes the least direct gap 3.50 eV, as in HSE06. That is also its band gap.", "The transition across r²SCAN's least direct gap, at K, is weak: its Kane energy 2|p|²/m is 0.03 eV, as a mean over polarisations (0.00 across c and 0.08 along c). The first transition at that point whose mean Kane energy is 1 eV or more lies 3.02 eV higher.", "Some polarisation reaches 1 per μm at 3.57 eV, and at 3.81 eV all of them do, a spread of 0.24 eV. By axis, it is first reached at 3.81 eV across c and 3.57 eV along c.", "Up to 11 eV, the mean ε₂, smoothed by 0.1 eV, has peaks of 2.0 at 5.9 eV, 6.6 at 7.7 eV and 7.5 at 8.5 eV.", "If this gap lies between the filled and the empty d levels of Fe, HSE06 may overstate it, since in pyrite it sets such levels over 1 eV farther apart than GW does (Zhang and Jiang, 2021, Front. Chem. 9, 747972). The onsets would then be too high, and the index too low."], "on_the_method": {"known_error": "In our test on pyrite, in which so large a shift was set by d levels, this method put the edge of absorption over 1 eV too high."}}, "run_times": {"this_property": ["HSE06 single point with band energies (18 atoms, 81 k-points, bands at 4 k-points): 15 s on 16 vCPUs (AMD EPYC).", "r²SCAN single point with independent-particle optics (18 atoms, 147 k-points, 77 bands, k·p interpolation between the k-points): 34 s on 4 vCPUs (AMD EPYC).", "r²SCAN single point with independent-particle optics (18 atoms, 147 k-points, 1 k-point for the optics, 33 empty bands): 7 s on 4 vCPUs (AMD EPYC).", "Together these used 6.7 vCPU-minutes."]}}